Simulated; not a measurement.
{"formula": "Y5Sb2Te2", "space_group": "Cmce", "property": "electric field gradients and quadrupole couplings", "method": {"name": "r²SCAN+rVV10", "program": "dft", "known_error": "In our tests on 74 crystals, none a known magnet or with a U, 83 quadrupole couplings lay typically 10% from the measured ones, but small ones can be far off, and in four salts with nearly degenerate d orbitals Fe's Mössbauer splittings were mostly 1.6 to 3 times too large."}, "notes": ["The gradients are for atoms at rest. Vzz is the tensor's principal value of largest size. A coupling is the size of eQVzz/h, for the isotope's tabulated quadrupole moment Q (Stone, IAEA, INDC(NDS)-0833, 2021). A site's number counts its element's sites in the structure's order.", "Spin–orbit coupling is left out, which can move the gradients at and beside Sb and Te. In our tests it moved some heavy elements' by next to nothing, and Bi's in Bi₂Se₃ by over half.", "The gradients are those of the magnetic state, whose order, uneven filling of the orbitals or slight distortion can give a site a gradient or an asymmetry that the structure's symmetry forbids. Where it makes a site's atoms differ, the largest is given. An NQR line leaves out the hyperfine field of that order, which would split it."], "caution": "Some of these results are doubtful; see the notes after them.", "structure": {"cell": {"a": 15.266, "b": 8.065, "c": 8.088}, "sites": [["Y", "4a", 0, 0, 0], ["Y", "16g", 0.1348, 0.1576, 0.3421], ["Sb", "8f", 0, 0.1451, 0.6434], ["Te", "8d", 0.1997, 0, 0]], "relaxed_in": "r²SCAN+rVV10", "starting_structure": "a calculated one from the Alexandria database"}, "values": {"sites": {"Y1": {"Vzz_1e21_V_per_m2": 2.6, "asymmetry": 0.29}, "Y2": {"Vzz_1e21_V_per_m2": -2.89, "asymmetry": 0.44}, "Sb": {"Vzz_1e21_V_per_m2": -4.12, "asymmetry": 0.16, "Vzz_axis": "at 90° to its shortest bond (to Y)", "isotope": "121Sb", "quadrupole_coupling_size_MHz": 54.1, "highest_NQR_line_MHz": 16.2}, "Te": {"Vzz_1e21_V_per_m2": -2.84, "asymmetry": 0.74}}}, "ground_state": {"method": "r²SCAN+rVV10", "program": "dft", "energy_above_hull_meV_per_atom": 85, "magnetic_order": "ferromagnetic", "kind_of_order_is_decided_in_this_method": false}, "notes_on_the_results": {"notes": ["By Löwdin's projections, Sb's p orbital along the axis of Vzz holds 1.30 electrons, and the two across it 1.27 each on average. These counts move charge from anions to cations, so they compare only between sites with like neighbours, and to about 0.03 electron. In our tests an imbalance of under 0.2 electron followed the gradient poorly.", "At Y1, Y2 and Te, a coarser mesh of k-points may change the gradient by up to a quarter, or by 0.04 × 10²¹ V/m² where it is small.", "The remaining notes are on the crystal's structure and ground state.", "The magnetic order is undecided, since the lowest states are too close to rank with confidence. DFT often gives a metal weak moments that the real one lacks, so this one's may not be real."]}, "run_times": {"this_property": ["r²SCAN+rVV10 single point with electric field gradients, 2 runs (18 atoms, spin-polarised): 58 s (200 k-points) and 98 s (448 k-points) on 16 vCPUs (AMD EPYC).", "r²SCAN+rVV10 single point (18 atoms, 200 k-points, spin-polarised): 2.2 min on 16 vCPUs (Intel Xeon).", "Together these used 78 vCPU-minutes."]}}